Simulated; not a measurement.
{"formula": "BaF2", "space_group": "Fm-3m", "property": "the optical frequencies, with the atoms that move in each", "method": {"name": "lattice dynamics at Γ, starting from the crystal as relaxed in optB88-vdW", "program": "VASP 6.6.1", "run_in": "optB88-vdW", "as_run": ["VASP calculated the vibrations at Γ from displacements in optB88-vdW, for the relaxed crystal."], "in_general": "The harmonic frequencies at the zone centre of the primitive cell are calculated in the ground state's own method and magnetic order, for a metal or an insulator. They leave out the longitudinal shift, anharmonicity and the rest of the zone, so they can't show that a crystal is stable. Against 15 or more crystals' measurements, r²SCAN's and HSE06's highest frequency was typically 2 or 3% off, more if soft. Our DFT code gives the force constants, or VASP the forces on displaced atoms, from which our own scripts take them. The scripts impose the crystal's symmetry and the acoustic sum rule, and find the modes."}, "notes": ["VASP calculated the vibrations at Γ from displacements in optB88-vdW, for the relaxed crystal."], "values": {"lowest_optical_vibration_at_Γ_in_cm⁻¹": 185, "highest_vibration_at_Γ_without_the_longitudinal_shift_in_cm⁻¹": 245}, "structure": {"cell": {"a": 6.196}, "sites": [["Ba", "4a", 0, 0, 0], ["F", "8c", 0.25, 0.25, 0.25]], "relaxed_in": "optB88-vdW", "starting_structure": "a measured one from the Crystallography Open Database"}, "notes_on_the_results": {"notes": ["Optical vibrations at Γ in cm⁻¹, each with the element that has the largest share of its kinetic energy: 185 (×3, 78% F), 245 (×3, 100% F). In a polar crystal these are the transverse frequencies.", "Each element's frequency in cm⁻¹, if one of its atoms moved in every primitive cell, all in step, with the other atoms held, as a root mean square over sites and directions: Ba 86 and F 208. The root mean square of all the frequencies at Γ, with the three acoustic ones as zero, is 177 cm⁻¹."]}, "run_times": {"this_calculation": ["VASP, optB88-vdW forces in one displaced cell for Γ phonons, 2 runs (3 atoms, 6×6×6 k-mesh): 33 to 38 s each on 16 vCPUs (AMD EPYC)."]}}